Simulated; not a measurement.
{"formula": "Ti3NiZn2", "space_group": "P4/mmm", "property": "electric field gradients and quadrupole couplings", "method": {"name": "r²SCAN", "program": "our DFT code", "known_error": "In our tests on 74 crystals, none a known magnet or with a U, 83 quadrupole couplings lay typically 10% from the measured ones, but small ones can be far off, and in four salts with nearly degenerate d orbitals Fe's Mössbauer splittings were mostly 1.6 to 3 times too large."}, "notes": ["The gradients are for atoms at rest. Vzz is the tensor's principal value of largest size. A coupling is the size of eQVzz/h, for the isotope's tabulated quadrupole moment Q (Stone, IAEA, INDC(NDS)-0833, 2021). A site's number counts its element's sites in the structure's order.", "The gradient at Ni is less sure than the known error says. In our repeats of gradients over 0.3 × 10²¹ V/m² that passed our other checks, our DFT code's and VASP's sizes differed by over a quarter at 17 of 48 sites of Ni and 12 of 44 of Ir, against 4% of all others.", "The gradients are those of the magnetic state, whose order, uneven filling of the orbitals or slight distortion can give a site a gradient or an asymmetry that the structure's symmetry forbids. Where it makes a site's atoms differ, the largest is given. An NQR line leaves out the hyperfine field of that order, which would split it.", "The remaining notes are on the crystal's structure and ground state.", "r²SCAN can give a metal moments that are too large, or that the real one lacks, and can choose the wrong order."], "caution": "Some of these results are doubtful; see the notes after them.", "values": {"sites": {"Ti1": {"Vzz_1e21_V_per_m2": -0.25, "asymmetry": 0.0, "isotope": "49Ti", "quadrupole_coupling_size_MHz": 1.49, "highest_NQR_line_MHz": 0.319}, "Ti2": {"Vzz_1e21_V_per_m2": -0.05, "asymmetry": 0.0, "isotope": "49Ti", "quadrupole_coupling_size_MHz": 0.272, "highest_NQR_line_MHz": 0.058}, "Ni": {"Vzz_1e21_V_per_m2": 0.27, "asymmetry": 0.0, "isotope": "61Ni", "quadrupole_coupling_size_MHz": 1.05, "highest_NQR_line_MHz": 0.523}, "Zn": {"Vzz_1e21_V_per_m2": -0.59, "asymmetry": 0.0, "Vzz_axis": "along c", "isotope": "67Zn", "quadrupole_coupling_size_MHz": 1.73, "highest_NQR_line_MHz": 0.519}}}, "structure": {"cell": {"a": 3.063, "c": 9.457}, "sites": [["Ti", "1a", 0, 0, 0], ["Ti", "2g", 0, 0, 0.3482], ["Ni", "1d", 0.5, 0.5, 0.5], ["Zn", "2h", 0.5, 0.5, 0.1746]], "relaxed_in": "r²SCAN", "starting_structure": "a calculated one from the Alexandria database"}, "ground_state": {"method": "r²SCAN", "program": "our DFT code", "energy_above_hull_meV_per_atom": 40, "magnetic_order": "ferrimagnetic"}, "notes_on_the_results": {"notes": ["At Ti1, Ti2 and Ni, a coarser mesh of k-points may change the gradient by up to a quarter, or by 0.04 × 10²¹ V/m² where it is small."]}, "run_times": {"this_property": ["Our DFT code, r²SCAN single point with electric field gradients, 2 runs (6 atoms, spin-polarised): 51 s (4,332 k-points) and 54 s (2,250 k-points) on 16 vCPUs (Intel Xeon)."]}}